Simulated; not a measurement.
{"formula": "Ta2W3Mo2", "space_group": "R-3m", "property": "optical response and colour of a metal", "method": {"name": "r²SCAN", "program": "dft", "known_error": "In our tests on 21 metals, its reflectance near 633 nm missed the measured one by 4 percentage points in the median, but by 19 to 28 in copper, TiN and AuAl₂, and in an earlier test by 38 in VN."}, "notes": ["The spectrum is that of independent particles, without local fields or spin–orbit coupling. The free electrons' damping isn't calculated, but taken as 0.1 eV. The transitions between bands are smeared by 0.1 eV, and their lifetimes, which would smooth peaks and dips, are left out.", "A reflectance is a flat surface's at normal incidence, and the colour is that of its mirror reflection in daylight. They and ε are means over polarisations. The film is free-standing and has that mean ε, and the sunlight is AM1.5G. The sphere is far smaller than the wavelength, and a value for a range is a mean over photon energy.", "The lowest plasmon is taken as the first energy at which ε₁ rises through zero with an ε₂ under 2, or under 5 if that zero is sharp. The strongest peak of energy loss can lie far higher. Over 8 eV ε₁ often grazes zero, so the plasmon can be many eV wide, and another zero could have counted. Its energy hasn't been tested against measurement."], "structure": {"cell": {"a": 4.51, "c": 19.435}, "sites": [["Ta", "6c", 0, 0, 0.4266], ["W", "3a", 0, 0, 0], ["W", "6c", 0, 0, 0.1448], ["Mo", "6c", 0, 0, 0.2854]], "relaxed_in": "r²SCAN", "starting_structure": "a calculated one from the Alexandria database"}, "values": {"unscreened_plasma_energy_of_free_electrons_eV": 6.16, "least_unscreened_plasma_energy_over_polarisations_eV": 5.76, "polarisation_of_plasmon_and_onset": "none, as they are those of the mean ε", "lowest_plasmon_eV": 15.36, "interband_onset_eV": null, "reflectance_percent": {"450 nm": 53, "550 nm": 56, "633 nm": 59, "650 nm": 60}, "permittivity_at_633_nm": {"ε1": -1.9, "ε2": 26}, "interband_ε2": {"0.5 eV": 57, "0.75 eV": 43, "1 eV": 40, "1.25 eV": 36, "1.5 eV": 32, "2 eV": 26, "3 eV": 21, "5 eV": 21}, "plasmonic_quality_−ε1/ε2_at_633_nm": 0.07, "colour_CIELAB": {"L*": 80, "a*": 1, "b*": 3, "C*": 3}, "sunlight_absorbed_by_an_opaque_piece_percent": 36, "daylight_through_a_10_nm_film_percent": 18, "width_of_hyperbolic_range_eV": 0.0, "absorption_of_a_small_sphere_in_water_um2_per_um3": {"400 to 700 nm": 11, "700 to 1350 nm": 4.0}, "mean_interband_ε2_from_800_to_2500_nm": 40}, "ground_state": {"method": "r²SCAN", "program": "dft", "energy_above_hull_meV_per_atom": 12, "magnetic_order": "none"}, "notes_on_the_results": {"notes": ["The free electrons' plasma energy is 6.16 eV (6.4 across c and 5.8 along c). The mean ε₁ first rises through zero at 2.23 eV, but with an ε₂ of 23 that is too damped to count as a plasmon. The lowest zero that is sharp, or has little loss, is the plasmon at 15.36 eV.", "Up to 8 eV, the mean ε₂ of the transitions between bands has a local peak of 21 at 5.2 eV. It is already over 1 at 0.3 eV, the lowest energy that is looked at, so no onset is given. A clear window, in which it stays under 1 just above the plasmon, is looked for only where the plasmon lies under 5 eV.", "The absorption of a small sphere of it in water has no strong, clear peak between 0.5 and 5 eV, but rises to 25 μm² per μm³ by 5 eV. The sphere's plasmon needs ε₁ near −3.5 and a small ε₂.", "From 3.39 eV to 3.83 eV, ε₁ is negative for one polarisation and positive for another. But to count as hyperbolic it has to be larger in size than ε₂ in both, and no such range is 0.05 eV wide. Within that stretch it comes nearest at 3.68 eV, where ε is 0.47 + 18i across c and −0.46 + 18i along c."]}, "run_times": {"this_property": ["r²SCAN single point with independent-particle optics (7 atoms, 675 k-points, 119 bands, k·p interpolation between the k-points): 91 s on 4 vCPUs (AMD EPYC)."]}}